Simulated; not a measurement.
{"formula": "Ba2TiS4", "space_group": "P2_1/m", "property": "point defect", "of": {"defect": "La on Ba's site", "site": ["Ba", "2e", 0.2054, 0.25, 0.0388]}, "method": {"name": "r²SCAN+rVV10 supercell at one k-point, searched from several starting structures in PBEsol, corrected for its size, and set against HSE06's band edges", "program": "VASP 6.6.1, with our DFT code for the band edges and the permittivity, and pydefect 0.10.1 for the correction"}, "notes": ["Charges from +1 to −1 were calculated, in a supercell of 56 atoms whose images lie 11.5 Å apart. There, at one mean-value k-point, away from Γ, VASP relaxed 13 defect structures with PBEsol, and then, with r²SCAN+rVV10, the best at each charge that the defect held. A relaxation stops, often at its first step in the second functional, once it is predicted to gain under 4 meV more in the first or 8 meV in the second, and that gain is counted. One that runs out of steps may have up to 50 meV left. The size correction (after Kumagai and Oba) uses a static permittivity of 9.8 to 15.8 by axis. Of two sites it is on the one that is lowest at a charge of +1, by 0.34 eV in PBEsol. Its other charges were started only there, and on another site its levels may differ.", "Where La has a partly filled d or f shell, its levels are less sure, since r²SCAN misplaces such a shell.", "The remaining notes are on the crystal's structure and ground state.", "The gap in r²SCAN+rVV10 is typically 20 to 30% too narrow, by our tests."], "caution": "Some of these results are doubtful; see the notes after them.", "values": {"host_band_gap_eV": 3.3, "stable_charges": [1, 0], "further_charges_may_be_stable": true, "transition_levels": [{"charges": "+1/0", "above_valence_band_eV": 2.51, "below_conduction_band_eV": 0.79, "kind": "electron localised at the defect"}], "formation_energy_with_fermi_level_at_valence_band_top_eV": {"+1": -1.63, "0": 0.88}, "formation_energy_with_fermi_level_in_mid_gap_eV": 0.02, "growth_for_these_energies": {"favours_the_defect": "most", "chemical_potentials_from_elements_at_0_K_eV": {"La": -4.24, "Ba": -3.61}, "in_equilibrium_with": ["solid Ba₃TiS₅ from the Materials Project", "solid La₈Ti₇S₂₂ (structure by analogy)"]}, "unpaired_electrons": {"+1": 0, "0": 1}, "capture_of_a_carrier": {"charge_before": 0, "captures": "hole", "zero_phonon_line_eV": 2.51, "relaxation_energy_eV": 0.49, "mean_phonon_energy_meV": 30, "huang_rhys_factor": 16.3, "classical_barrier_to_nonradiative_capture_eV": 2.09, "emission_peak_if_radiative_eV": 2.02, "emission_width_at_300_K_eV": 0.39}}, "structure": {"cell": {"a": 6.809, "b": 6.763, "c": 8.972, "beta": 109.54}, "sites": [["Ba", "2e", 0.2054, 0.25, 0.0388], ["Ba", "2e", 0.299, 0.25, 0.5794], ["Ti", "2e", 0.791, 0.25, 0.2116], ["S", "2e", 0.5777, 0.25, 0.3582], ["S", "2e", 0.63, 0.25, 0.9462], ["S", "4f", -0.0097, 0.0059, 0.7241]], "relaxed_in": "r²SCAN+rVV10", "starting_structure": "a calculated one from the Alexandria database"}, "ground_state": {"method": "r²SCAN+rVV10", "program": "our DFT code", "energy_above_hull_meV_per_atom": 0, "magnetic_order": "none"}, "notes_on_the_results": {"notes": ["Aligned by the mean electrostatic potential, HSE06's valence-band top lies 0.35 eV below r²SCAN+rVV10's, and its conduction-band bottom 0.33 eV above r²SCAN+rVV10's, whose gap is 2.62 eV with the supercell's settings. Unless it is said below, a deep level stays put while those edges move, so its depth changes by that edge's shift.", "At the level (+1/0) the electron is localised on a single Ti (one with 4 S neighbours). Its energy is taken from the orbital that it fills, in the distorted cell with that orbital empty, since r²SCAN would spread it out, and moves with the conduction-band bottom from r²SCAN to HSE06.", "At a charge of +1, it has 8 S at 2.95 to 3.72 Å and 2 Ti at 3.58 to 3.67 Å, where Ba had 9 S at 3.13 to 3.72 Å and 2 Ti at 3.65 to 3.76 Å (of which 1 S is now 3.86 Å away). At a charge of −1, it has 8 S at 2.89 to 3.75 Å and 2 Ti at 3.45 to 3.73 Å, where Ba had 9 S at 3.13 to 3.72 Å and 2 Ti at 3.65 to 3.76 Å (of which 1 S is now 4.12 Å away), and lies 0.3 Å off the site. At a charge of 0 the defect has the localised electron. 59% of its orbital is on one Ti, with 20% on one La nearby. The Ti's 4 bonds to S, of 2.23 to 2.26 Å, lengthen by between 0.02 and 0.06 Å. Farther out, one La at 3.67 Å moves most, by 0.23 Å inwards.", "At a charge of 0 the defect can capture a hole from the valence-band top, which frees 2.51 eV. The atoms then move, by 3.6 amu^½ Å in mass-weighted distance, and give 0.49 eV to phonons, so the emission peaks at 2.02 eV. Of that relaxation, 0.20 eV is the correction for the cell's size, mostly for the ions' polarisation beyond it. The motion and its forces are only those within the cell. By the forces that set off that motion, the phonons' mean energy is 30 meV, and so the Huang–Rhys factor is 16. That makes the band 0.29 eV wide at half its height in the cold, and 0.39 eV at 300 K. The two states' parabolas cross 2.1 eV up, which is the classical barrier to capture without light. Any error in HSE06's gap passes into these energies. Stiff modes rule the phonons' mean energy, so the Huang–Rhys factor is a lower bound. The hole is taken from its band's edge, though by this method it first traps itself in this crystal, by perhaps 0.19 eV, which would lower the zero-phonon line by as much. In our tests in GaN, this method's emission peaks were 0.15 to 0.9 eV too low.", "The energy at a charge of −1 turns on whether one of its orbitals shifts with a band edge from r²SCAN to HSE06, so neither that nor its levels are settled. By this method an electron also traps itself in the perfect crystal, by 0.19 eV, so no more than the rest of its depth binds it to the defect. Whether a charge more negative than 0 is stable isn't known, since that turns on an energy that this method can't give.", "These numbers aren't settled, and are only for information. With the Fermi level at the valence-band top, the formation energy came out at 4.17 eV at a charge of −1. Counted from the valence-band top, the runs put the level (0/−1) at 3.28 eV.", "With the Fermi level less than 1.63 eV above the valence-band top its energy is below zero, so it would form until it had pushed the Fermi level back.", "Only the nearest neighbours are listed, so longer bonds may be left out. HSE06 often makes so wide a gap too narrow, by a few tenths of an eV or, in the widest, by over 2 eV, so levels may lie further from one edge or both than is given, and one just inside the true gap may be missed. The edges' error also passes into the formation energies of charged states, and of those with a shallow or localised carrier.", "Another form of this crystal is 3 meV per atom lower, so this one may be unstable to a distortion that this supercell can't hold."], "on_the_method": {"known_error": "Twenty donors' levels were 0.15 eV from measured ones on average, but the seven deeper than 0.1 eV were 0.4 off and the worst 1.4; formation energies were 0.5 eV off for Schottky and Frenkel pairs, nearly all in halides, and a like calculation of neutral oxygen vacancies was 0.8 eV off."}}, "run_times": {"this_property": ["Our DFT code, r²SCAN single point, 2 runs (14 atoms): 12 s (24 k-points) and 25 s (96 k-points) on 4 vCPUs (AMD EPYC).", "Our DFT code, r²SCAN single point with band energies, 3 runs (14 atoms, 24 k-points): from 9 s (bands at 50 k-points) to 17 s (bands at 86 k-points) on 16 vCPUs (AMD EPYC), summing to 36 s.", "Our DFT code, r²SCAN single point with band energies (14 atoms, 24 k-points, bands at 10 k-points): 15 s on 4 vCPUs (AMD EPYC).", "Our DFT code, HSE06 single point with band energies (14 atoms, 24 k-points, bands at 3 k-points): 2.7 min on 16 vCPUs (AMD EPYC).", "Our DFT code, r²SCAN single point with band energies (14 atoms, 72 k-points, bands at 4 k-points): 21 s on 4 vCPUs (Intel Xeon).", "Our DFT code, r²SCAN DFPT Γ-point phonons, permittivity and Born charges with their ground state (14 atoms, 40 k-points, further k-points of its own for the field's response): 42 s on 16 vCPUs (AMD EPYC).", "pydefect, finite-size charge corrections, 23 runs: 2 to 4 s each on 4 vCPUs (Intel Xeon), summing to 61 s.", "Its runs, timed or not, include those on the perfect crystal, and any on an element, but not those behind its hull of competing phases."]}}